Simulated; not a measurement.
{"formula": "C8H8CuN4NaO2Se4", "space_group": "P2_1/c", "property": "orbital make-up of the electronic states", "method": {"name": "r²SCAN+rVV10, with Löwdin's projections of the states", "program": "our DFT code", "known_error": "In our tests on 61 crystals, our DFT code and VASP agreed within 0.05 eV on a centre and 1 point on a share nine times in ten, but another choice of orbitals often changes a share by 10 to 60% of itself, and typically moves a centre by 0.1 eV, or by 0.3 for an early metal's d and 0.7 for a metal's p."}, "notes": ["Our DFT code projects the states on free atoms' orbitals, made orthogonal by Löwdin's method, and our own script averages over energy, so counts and shares are approximate.", "A shell's centre is the mean energy of the middle 80% of its filled states, over all its element's atoms, and its marks are the means around their 10% and 90% points. Its count includes its share of the bonds, so a formally empty shell has one too.", "Energies are from the valence-band top, and states are counted down to −12 eV. A shell may have gaps between its marks, so its centre is a mean and needn't be a level. Weight in a distant band can pull a mark far out, and the centre too.", "The shares of the highest filled and the lowest empty state are means over any states that are degenerate with them. Those within 0.3 eV can differ, since a flatter band nearby can outweigh that state.", "The rest of the states lies in shells that aren't named, such as most elements' outer s, or in no orbital, as between the atoms. Most metals' empty p shells aren't projected on, so their neighbours' counts and shares take in part of that weight.", "These states are calculated without spin–orbit coupling, which would split Se 4p.", "The remaining notes are on the crystal's structure and ground state.", "r²SCAN+rVV10 puts Cu's and Ag's filled d levels too high, so such a compound's gap is typically 0.6 to 1.1 eV too narrow, and can close."], "caution": "Some of these results are doubtful; see the notes after them.", "values": {"filled_shells": {"Cu 3d": {"electrons_per_atom": 9.5, "centre_eV": -3.67, "lower_mark_eV": -4.9, "upper_mark_eV": -2.5}, "C 2p": {"electrons_per_atom": 2.4, "centre_eV": -6.08, "lower_mark_eV": -10.2, "upper_mark_eV": -2.1}, "O 2p": {"electrons_per_atom": 5.0, "centre_eV": -5.49, "lower_mark_eV": -8.9, "upper_mark_eV": -3.3}, "N 2p": {"electrons_per_atom": 3.5, "centre_eV": -5.11, "lower_mark_eV": -10.2, "upper_mark_eV": -1.9}, "H 1s": {"electrons_per_atom": 0.5, "centre_eV": -7.5, "lower_mark_eV": -9.7, "upper_mark_eV": -4.3}, "Se 4p": {"electrons_per_atom": 4.2, "centre_eV": -2.89, "lower_mark_eV": -6.1, "upper_mark_eV": -0.8}}, "shares_within_0.3_eV_of_the_valence_band_top_percent": {"Se 4p": 70, "C 2p": 17, "N 2p": 6, "Cu 3d": 5, "O 2p": 1, "the rest": 2}, "shares_within_0.3_eV_of_the_conduction_band_bottom_percent": {"Se 4p": 71, "Cu 3d": 19, "C 2p": 2, "N 2p": 1, "the rest": 5}, "shares_of_the_highest_filled_state_percent": {"Se 4p": 72, "C 2p": 16, "Cu 3d": 5, "N 2p": 4, "O 2p": 1, "the rest": 2}, "shares_of_the_lowest_empty_state_percent": {"Se 4p": 70, "Cu 3d": 19, "C 2p": 3, "N 2p": 1, "O 2p": 1, "the rest": 6}}, "structure": {"cell": {"a": 3.902, "b": 15.54, "c": 11.789, "beta": 92.2}, "sites": [["Na", "2a", 0, 0, 0], ["Cu", "2d", 0.5, 0, 0.5], ["C", "4e", -0.0131, 0.1881, 0.8699], ["C", "4e", 0.1021, 0.7431, 0.1998], ["C", "4e", 0.1881, 0.5951, 0.7692], ["C", "4e", 0.2988, 0.6651, 0.8375], ["O", "4e", 0.4204, 0.5857, 0.4107], ["N", "4e", 0.0538, 0.6064, 0.6652], ["N", "4e", 0.2483, 0.7457, 0.8034], ["H", "4e", 0.0628, 0.6775, 0.1716], ["H", "4e", 0.0935, 0.1982, 0.9552], ["H", "4e", 0.3729, 0.6459, 0.3901], ["H", "4e", 0.4669, 0.5605, 0.3371], ["Se", "4e", 0.2178, 0.018, 0.3268], ["Se", "4e", 0.4708, 0.1467, 0.522]], "relaxed_in": "r²SCAN+rVV10", "starting_structure": "a measured one from the Crystallography Open Database"}, "ground_state": {"method": "r²SCAN+rVV10", "program": "our DFT code", "energy_above_hull_meV_per_atom": 222, "magnetic_order": "none"}, "notes_on_the_results": {"notes": ["What a shell has below the lowest energy that is counted, as in the 2s bands of N, O and F, is left out, so its count can be short. That limit may run through a band here, so the marks and centres of C 2p and N 2p may depend on it."]}, "run_times": {"this_property": ["Our DFT code, r²SCAN+rVV10 single point with density of states (56 atoms, 72 k-points, 280-point k-mesh for the density of states): 2.8 min on 16 vCPUs (AMD EPYC)."]}}